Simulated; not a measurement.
{"formula": "TlCu2O2", "space_group": "Imma", "property": "magnetic ground state among collinear orders", "method": {"name": "r²SCAN", "program": "dft", "known_error": "On insulators without a U in our tests, it told rightly whether a magnet has a net moment or is an antiferromagnet in 124 of 135, missed measured ordered moments by 0.4 μB on average, and gave an order to 9 of 22 that really have none. Its competing phases and elements may have used one too. Put on one zero, their energies agreed within 0.13 meV per atom in nine of ten, but about one magnetic run in fifty ended in another state."}, "notes": ["The moments are spins alone, and a site's is that within a sphere whose radius is about 0.4 of its atom's shortest bond.", "A label such as Cu2 counts that element's sites, in the structure's order.", "The values with spin–orbit coupling rest on a further run, with no atom moved and the spins started along c. All the others leave it out."], "caution": "Some of these results are doubtful; see the notes after them.", "structure": {"cell": {"a": 5.498, "b": 6.1, "c": 8.956}, "sites": [["Tl", "4e", 0, 0.25, 0.6059], ["Cu", "4a", 0, 0, 0], ["Cu", "4c", 0.25, 0.25, 0.25], ["O", "8h", 0, 0.0349, 0.2018]], "relaxed_in": "r²SCAN", "starting_structure": "a measured one from the Crystallography Open Database"}, "values": {"magnetic_order": "antiferromagnetic", "kind_of_order_is_decided_in_this_method": true, "net_moment_μB_per_formula_unit": 0.0, "site_moments_μB": {"Cu2": [0.58, -0.58], "O": [0.16, -0.16, 0.0]}, "with_spin_orbit": {"sizes_of_spin_moments_μB": {"Cu": {"from": 0.02, "to": 0.58}, "O": {"from": 0.0, "to": 0.16}}}, "without_it_on_the_same_k_points": {"sizes_of_spin_moments_μB": {"Cu": {"from": 0.02, "to": 0.58}, "O": {"from": 0.0, "to": 0.16}}}, "list_of_orders": [{"order": "the ground state's order (spins opposed in half of the Cu2–Cu2 pairs at 2.75 Å, half at 5.42 Å, half at 6.08 Å and all at 6.09 Å)", "energy_meV_per_magnetic_atom": -5.1}, {"order": "spins opposed in half of the Cu2–Cu2 pairs at 2.75 Å, half at 5.42 Å, half at 6.08 Å and none at 6.09 Å", "energy_meV_per_magnetic_atom": -3.1}, {"order": "spins opposed in half of the Cu2–Cu2 pairs at 2.75 Å, all at 5.42 Å, half at 6.08 Å and none at 6.09 Å", "energy_meV_per_magnetic_atom": -2.8}, {"order": "spins opposed in none of the Cu2–Cu2 pairs at 2.75 Å, half at 5.42 Å, half at 6.08 Å and all at 6.09 Å", "energy_meV_per_magnetic_atom": -2.7}, {"order": "parallel spins", "energy_meV_per_magnetic_atom": 0}, {"order": "spins opposed in all of the Cu2–Cu2 pairs at 2.75 Å, none at 5.42 Å, all at 6.08 Å and none at 6.09 Å", "energy_meV_per_magnetic_atom": 13.0}]}, "ground_state": {"method": "r²SCAN", "program": "dft", "energy_above_hull_meV_per_atom": 0}, "notes_on_the_results": {"notes": ["By their coarse meshes of k-points, the list's energies can be several meV off.", "Spins are opposed in half of the Cu2–Cu2 pairs at 2.75 Å. The spins form (110) layers 2.0 Å apart, two up and two down.", "This is the lowest state found from ten collinear starts. The list's distances and energies, per magnetic atom, are from rougher runs with fewer k-points, on the structure relaxed from parallel spins. With the two compared states relaxed and with the full k-points, this state lies 5.8 meV per magnetic atom below parallel spins. The list leaves out further states, from +1.3 up. The atoms that count as magnetic here are half of the Cu.", "By our own fit to the orders' energies, the couplings compete. So a non-collinear order, which this search leaves out, is likely to be lower.", "Without a U, the gap in r²SCAN of a compound with moments on an open d shell can be several times too narrow."]}}